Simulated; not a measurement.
{"material": "amorphous Ni₅₄Ti₂₇Zr₁₉", "nominal_atomic_percent": {"Ni": 54.0, "Ti": 27.0, "Zr": 19.0}, "how_its_cells_were_made": "The learned potential PET-MAD-S 1.6 cooled 6 melts of about 100 atoms (starting temperature 1800 to 1900 K) at 14 to 15 K/ps, with its pressure corrected to DFT's, to 45% of their starting temperature, and then to 300 K in a few ps. VASP, in r²SCAN at one k-point, without spin, then relaxed each glass's atoms and volume at 0 K. So fast a quench leaves more disorder than a real glass has, and the composition may really crystallise or unmix.", "cell": "Number 5 of 6. One cell's values scatter about the glass's.", "atoms_in_the_cell": {"Ni": 54, "Ti": 27, "Zr": 19}, "structure": {"method": "A learned potential's quench, relaxed in r²SCAN by VASP.", "cubic_cell_side_angstrom": 11.287, "positions_angstrom": {"Ni": [[5.19, 7.26, 0.16], [10.15, 6.54, 0.0], [2.52, 4.17, 0.01], [3.13, 3.51, 6.98], [8.89, 10.87, 11.07], [5.26, 11.16, 5.69], [9.28, 7.49, 1.98], [1.31, 9.25, 10.16], [6.25, 9.24, 10.24], [4.78, 0.22, 9.55], [10.84, 1.83, 7.4], [3.68, 9.29, 10.77], [5.03, 9.16, 4.09], [3.23, 7.74, 1.57], [0.13, 5.35, 9.6], [3.9, 0.18, 0.62], [5.66, 0.94, 2.14], [10.82, 8.89, 0.34], [11.24, 0.2, 0.04], [2.53, 9.12, 3.52], [8.17, 6.93, 5.84], [8.63, 3.48, 3.6], [2.92, 9.69, 8.48], [11.14, 3.64, 3.32], [2.62, 5.25, 8.98], [10.49, 3.71, 5.71], [5.27, 9.77, 7.93], [10.64, 7.94, 9.39], [7.18, 6.51, 9.84], [9.84, 11.15, 6.7], [7.27, 9.03, 1.32], [10.17, 8.01, 4.38], [2.11, 5.44, 2.3], [4.86, 4.57, 8.3], [4.14, 2.11, 5.41], [10.58, 6.2, 6.24], [6.09, 2.29, 9.99], [5.58, 4.21, 6.11], [1.82, 1.7, 0.66], [9.81, 3.85, 8.22], [8.88, 9.97, 4.82], [1.21, 7.63, 5.23], [4.72, 3.02, 2.9], [5.42, 6.99, 5.3], [1.23, 10.95, 7.06], [1.73, 1.8, 8.09], [8.09, 1.08, 2.35], [7.48, 8.26, 8.16], [9.2, 4.91, 1.75], [8.5, 2.11, 7.06], [0.7, 0.94, 2.99], [5.55, 7.33, 2.63], [7.33, 4.15, 8.59], [7.6, 0.27, 5.89]], "Ti": [[3.62, 0.56, 7.31], [7.7, 8.05, 3.66], [3.52, 2.79, 9.35], [7.29, 6.37, 1.02], [6.47, 6.17, 7.33], [4.4, 5.26, 1.59], [6.55, 0.18, 0.1], [1.23, 5.21, 4.79], [6.82, 10.66, 3.49], [0.21, 4.7, 0.97], [3.4, 6.96, 3.89], [2.33, 0.19, 9.99], [8.19, 4.27, 6.18], [3.4, 6.01, 6.65], [9.68, 5.68, 4.01], [8.58, 8.49, 10.59], [9.05, 4.57, 10.55], [9.27, 6.27, 8.3], [9.69, 8.71, 6.81], [2.1, 3.02, 2.59], [6.01, 2.19, 7.51], [4.24, 2.49, 0.67], [4.89, 9.5, 1.58], [6.59, 9.07, 6.03], [3.76, 4.33, 4.51], [5.52, 4.79, 10.43], [0.84, 4.38, 7.49]], "Zr": [[3.36, 9.19, 6.03], [0.48, 10.21, 4.75], [9.66, 10.12, 2.25], [8.71, 1.87, 9.73], [6.6, 5.25, 3.77], [9.7, 1.37, 4.54], [10.73, 10.6, 9.05], [1.91, 6.85, 10.92], [3.61, 0.36, 3.6], [1.22, 7.65, 7.81], [0.43, 2.72, 10.0], [6.54, 2.13, 4.48], [7.03, 3.23, 1.26], [0.52, 7.49, 2.47], [4.52, 7.54, 8.99], [1.4, 2.08, 5.4], [10.13, 2.15, 1.35], [7.49, 10.87, 8.38], [1.75, 10.22, 1.37]]}}, "density": {"method": "The volume that VASP's r²SCAN gave after the learned potential's quench.", "known_error": "Against 31 measured amorphous metals it was 3% high on average, and its root-mean-square error in a change was 9%.", "g_per_cm3": 7.15}, "resistivity": {"method": "Calculated by the Kubo–Greenwood formula, in r²SCAN without spin, by our plane-wave PAW DFT code, at 500 eV on a shifted 3×3×3 mesh. The formula's delta function is broadened to a half-width of 0.1 eV at 1/e of its height. The conductivity is averaged over the axes. The structure is VASP's relaxed one, with no thermal motion, so the temperature enters only by the Fermi function. Spin–orbit coupling, localisation beyond the cell, and a real sample's impurities, voids and surfaces are left out.", "known_error": "It narrowly missed our bar on 93 measured amorphous metals with under 40% of Mn, Fe and Co. It was about 10% low on average, and the root-mean-square error of the logarithm was 26% (32% among films), against 53% for one constant. By a split made afterwards, the 71 that are based on transition metals give 21% against 28%, with 83% of clearly different pairs in the right order, where our bar is 85%. All ten that measure over 300 µΩ cm came out at 0.4 to 0.7 of that. Only one of the 93 held nitrogen, and none was a boride or phosphide of an early transition metal.", "at_300_k_microohm_cm": 175.0, "at_other_broadenings_microohm_cm": {"0.05 eV": 173.0, "0.2 eV": 180.0, "0.4 eV": 176.0}, "notes_on_the_results": {"cautions": ["Among the checked alloys that were calculated at 100 to 200 µΩ cm, one constant did as well as this method (22%), so a small difference from another such alloy may not be real."]}}, "density_of_states": {"method": "Our sums over the same levels, in r²SCAN without spin, by our plane-wave PAW DFT code, each broadened by exp(−x²/s²) with s = 0.15 eV, and counting both spins.", "known_error": "It wasn't checked against measurements. A measured Sommerfeld coefficient is larger than the bare one, by the electrons' coupling to vibrations and spins.", "at_the_fermi_level_per_ev_and_atom": 0.86}, "run_times": ["r²SCAN ground state and Kubo–Greenwood sums in our DFT code (100 atoms): 317 s on 16 vCPUs (AMD EPYC)."]}